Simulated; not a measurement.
{"title": "Br• taking H from (*Si)₃CH, on 4H-SiC(000-1), with one H on each top C atom", "sort": "abstraction by a radical", "process": "chemical etching, by neutral molecules or atoms in a vacuum, with no ions, light or solvent", "equation": "(*Si)₃CH + Br(g) → (*Si)₃C• + HBr(g)", "notation": "A star marks an atom that is bound to the rest of the solid, a dot a dangling bond, and (g) one molecule or atom in the gas.", "surface": "4H-SiC(000-1), with one H on each top C atom.", "molecules": ["Br, bromine atom"], "series": [{"series": "A radical takes an atom from the surface (the surface: 4H-SiC(000-1), with one H on each top C atom; the site: 1; the bond: to H; the atom's end groups: H; the atom's bonds to the solid: 3)", "what_changes": "the etchant", "here": "Br"}, {"series": "A radical takes an atom from the surface (the etchant: Br; the atom's end groups: H; the atom's bonds to the solid: 3; the kind of bond: an end group's)", "what_changes": "the surface and its site", "here": "4H-SiC(000-1), with one H on each top C atom; site 1; (*Si)₃CH; bond to H"}], "method": {"slab": "The slab was cut from the bulk crystal, with 4 bilayers and an H-capped back. The lowest bilayer and its H are held. For this record DFT relaxed all but the 36 held atoms of the slab's 120 (Si₄₈C₄₈H₂₄), in a periodic cell of 10.65 by 10.65 Å at 120° (0.98 nm²) that is 27.5 Å high.", "dft": "Plane-wave PAW DFT, with a cutoff of 510 eV (around which the plane waves fade out), the Γ point alone, Gaussian smearing of 0.01 eV and a dipole correction. Each gas is one molecule in a box, at the same cutoff. Structures were converged on r²SCAN+rVV10's own forces, to 0.03 eV/Å unless a doubt says otherwise, by our optimiser, in which a learned potential only chooses the next point. Each energy is then a single point with a search for lower electronic states, magnetic ones included. The values in HSE06-D3(BJ), rev-vdW-DF2 and RPBE are such single points on r²SCAN+rVV10's structures, and not those methods' own minima or saddles. RPBE has no dispersion term, so can put a state that dispersion binds, as it does a large adsorbed molecule, far too high.", "search": "Paths were searched with the potential PET-MAD (PET-MAD-S 1.6, learned from r²SCAN without spin), with D3(BJ) added. From 1 choice of reacting atoms it relaxed 80 poses with the bonds half made, tried to climb from 2 of them to saddles, and drove the bonds from 10 other starts, and found 10 paths, repeats included. 2 of the lowest paths were then tried in DFT. The record gives one that runs downhill from the gas if there is one, and otherwise the lowest, preferring those without side reactions. A lower path, or another reaction altogether, may exist. Any barrier between the gas and the path's start wasn't searched for in DFT. Beside those counts, a second search from 22 new starts, with another learned potential, offered DFT one further path. The lowest product was also sought by a second search, from new starts.", "clusters": "A value “on a cluster” is the slab's in HSE06-D3(BJ), plus the named method's less HSE06-D3(BJ)'s on CH10BrSi3, which is cut from each structure around the reacting atoms, with H on its 9 cut bonds. A gas is its own cluster. Those runs are the DFT code's, all-electron and scalar-relativistic, with the functionals in x2c-TZVPPall with added diffuse functions, and with no counterpoise correction. CCSD(T) is on restricted Hartree–Fock orbitals, with a frozen core and frozen natural orbitals, in x2c-TZVPPall, and MP2 adds the step to x2c-QZVPPall with diffuse functions, without extrapolating. Whatever the cluster leaves out, such as most of a molecule's binding by dispersion, stays the hybrid's. As a test of the cut, the change from r²SCAN+rVV10 to HSE06-D3(BJ) in the reaction energy differs by 0.02 eV between cluster and slab, or 5% of that value.", "zero_point_terms": "They are harmonic, from the vibrations of 6 atoms at and around the reacting bonds, with all the others held.", "warnings": "The optimiser's points go through the program's interface for dynamics, which can warn of a trajectory's energy whenever the search jumps to an unrelated structure. A real change of electronic state at a given structure shows against its single point, and is then listed as a doubt."}, "known_errors": ["For five abstractions of H from silanes and germane by H or Br atoms in the gas, whose measured activation energies are 0.03 to 0.22 eV, r²SCAN+rVV10 and HSE06-D3(BJ) gave no barrier, and CCSD(T) on r²SCAN+rVV10's paths was 67% too low, so all missed our mark.", "In a random 44 steps with a whole barrier, a harder search from another seed moved that by a mean 0.04 eV (3%), and lowered no highest saddle by over 0.05 eV, but in two it found only a barrier 0.3 or 0.5 eV (5 or 48%) higher. Of eight with a partial or stray path, it lowered one by 1.05 eV (75% of those barriers' mean). Of 11 with no barrier, it gave a saddle in one. ", "Energies are electronic ones, extrapolated to no smearing, with no zero-point, thermal or entropy terms and no spin–orbit coupling. They hold for this slab and coverage, and the slab's size wasn't varied for this case."], "doubts": ["Semilocal DFT spreads an unpaired electron too widely, which usually lowers a radical's barriers, and can remove them.", "Spin–orbit coupling is left out. It lowers a free halogen atom more than a bound one, so energies from the gas are too low, slightly for Cl and most for I.", "Some of these results are doubtful; see the notes after them."], "reacting_bonds": {"mechanism_searched": "The radical takes H from C, and leaves with it.", "site_and_mechanism": "directly", "bonds_to_form": ["Br121–H109"], "bonds_to_break": ["C85–H109"]}, "outcome": "No saddle was found. The atoms were dragged into the product's bonding, and fell out of it when they were let go. So as far as it was followed, the step needs only the rise to the products apart. The rest of the way to the gas wasn't calculated.", "values": [{"quantity": "rise with no saddle", "definition": "The energy of the products apart less that of the path's start. r²SCAN+rVV10 found no saddle on the way. The other methods didn't test for one.", "eV": {"r²SCAN+rVV10": 1.31, "CCSD(T) on a cluster": null, "HSE06-D3(BJ)": 1.14, "rev-vdW-DF2": 1.48, "RPBE": 1.14, "ωB97M-V on a cluster": null}, "agreement": "The slab's 3 methods with dispersion span 0.34 eV, or 26% of r²SCAN+rVV10's value.", "zero_point_term_to_add_eV": {"r²SCAN+rVV10": -0.12}}, {"quantity": "adsorption energy", "definition": "The energy of the path's start less that of the reactants apart. It's negative where the gas binds, before it reacts. Only places near the reacting sites were searched.", "eV": {"r²SCAN+rVV10": -0.94, "CCSD(T) on a cluster": null, "HSE06-D3(BJ)": -0.64, "rev-vdW-DF2": -1.08, "RPBE": -0.77, "ωB97M-V on a cluster": null}, "agreement": "The slab's 3 methods with dispersion agree on the sign, and span 0.44 eV, or 47% of r²SCAN+rVV10's value. RPBE, without dispersion, has the same sign as r²SCAN+rVV10.", "zero_point_term_to_add_eV": {"r²SCAN+rVV10": -0.01}}, {"quantity": "reaction energy", "definition": "The energy of the products apart less that of the reactants apart. It's negative where the step releases energy. The surface after was relaxed from this path's end, and may not be in its lowest form.", "eV": {"r²SCAN+rVV10": 0.37, "CCSD(T) on a cluster": 0.6, "HSE06-D3(BJ)": 0.5, "rev-vdW-DF2": 0.4, "RPBE": 0.37, "ωB97M-V on a cluster": 0.66}, "agreement": "The slab's 3 methods with dispersion agree on the sign, and span 0.13 eV, or 35% of r²SCAN+rVV10's value. RPBE, without dispersion, has the same sign as r²SCAN+rVV10.", "zero_point_term_to_add_eV": {"r²SCAN+rVV10": -0.13}}], "notes": ["A separate search over sites and conformers found no product of this equation alone that lies more than 0.05 eV below this path's.", "CCSD(T) on a cluster gave no energy for the path's start. A closed shell or a doublet on the cluster can't stand for the slab's spin.", "HSE06-D3(BJ)'s values, and those on a cluster that build on them, are less sure, since the program warned of the path's start (gap may close).", "ωB97M-V on a cluster gave no energy for the path's start. A closed shell or a doublet on the cluster can't stand for the slab's spin."], "states": {"about": "All of these are r²SCAN+rVV10's, unless a key names another method. An atom's number is its place in the cell, and a bonded neighbour is any atom within about 1.3 times the sum of the covalent radii, which at a saddle can be a mere contact. Energies count from the surface before the step, with any arriving gas far away. Stiff vibrations are the harmonic ones above 1300 cm⁻¹, of the atoms around the reacting bonds alone. Atoms' moments are Hirshfeld's. A slab's gap and edges are those of the whole thin slab at its k-points, surface states and underside included, so they aren't the material's own. Where a molecule has no bound empty level, its LUMO is a state of its box. The dipole is the whole cell's, and is positive where its positive end is on top.", "in_order": [{"state": "the surface before the step", "is": "a minimum", "lengths_Å": {"C85–H109": 1.1}, "stiff_vibrations_per_cm": [2985], "bonded_neighbours_Å": {"C85": "H109 1.10, Si82 1.87, Si73 1.87, Si83 1.87", "H109": "C85 1.10"}, "bader_charges_e": {"C85": -2.19, "H109": 0.0}, "gap_eV": {"r²SCAN+rVV10": 2.93, "HSE06-D3(BJ)": 3.51}, "band_edges_from_the_vacuum_eV": {"r²SCAN+rVV10": {"highest_filled": -4.08, "lowest_empty": -1.15}, "HSE06-D3(BJ)": {"highest_filled": -4.45, "lowest_empty": -0.94}}, "dipole_e_Å": 1.14}, {"state": "the arriving gas", "is": "an atom of Br", "bonded_neighbours_Å": {"Br121": "none"}, "bader_charges_e": {"Br121": 0.0}, "moments_muB": {"molecule": 1.0, "Br121": 1.0}}, {"state": "the path's start", "is": "a minimum", "energy_eV": -0.94, "lengths_Å": {"Br121–H109": 2.56, "C85–H109": 1.1}, "stiff_vibrations_per_cm": [2914], "bonded_neighbours_Å": {"C85": "H109 1.10, Si82 1.86, Si83 1.86, Si73 1.87", "H109": "C85 1.10", "Br121": "none"}, "bader_charges_e": {"C85": -2.25, "H109": 0.09, "Br121": -0.53}, "moments_muB": {"cell": 1.0, "Br121": 0.36}, "gap_eV": {"r²SCAN+rVV10": 0.01, "HSE06-D3(BJ)": 0.09}, "dipole_e_Å": -0.04}, {"state": "the path's end", "is": "no minimum, but the point to which the atoms were dragged", "energy_eV": 0.17, "lengths_Å": {"Br121–H109": 1.43, "C85–H109": 2.96}}, {"state": "the surface after the step", "is": "a minimum", "bonded_neighbours_Å": {"C85": "Si82 1.84, Si83 1.84, Si73 1.84"}, "bader_charges_e": {"C85": -2.32}, "moments_muB": {"cell": 1.0, "C85": 0.59}, "gap_eV": {"r²SCAN+rVV10": 1.19, "HSE06-D3(BJ)": 1.83}, "band_edges_from_the_vacuum_eV": {"r²SCAN+rVV10": {"highest_filled": -4.18, "lowest_empty": -2.99}, "HSE06-D3(BJ)": {"highest_filled": -4.54, "lowest_empty": -2.71}}, "dipole_e_Å": 1.09}, {"state": "the leaving gas", "is": "a molecule of HBr", "lengths_Å": {"Br121–H109": 1.42}, "stiff_vibrations_per_cm": [2638], "bonded_neighbours_Å": {"H109": "Br121 1.42", "Br121": "H109 1.42"}, "bader_charges_e": {"H109": 0.13, "Br121": -0.13}, "homo_lumo_gap_eV": {"r²SCAN+rVV10": 6.8, "HSE06-D3(BJ)": 7.31}}]}, "structures": {"about": "Positions in Å of the reacting groups and the atoms that hold them, with the vacuum along +z. The minima and saddles are r²SCAN+rVV10's. The slab is periodic in its plane, so two bonded atoms may be printed a cell apart.", "the path's start": "Si73 -0.89 4.62 15.05; Si82 -3.55 3.08 15.05; Si83 -3.55 6.15 15.05; C85 -2.67 4.61 15.63; H109 -2.65 4.63 16.74; Br121 -1.31 5.28 18.82", "the surface after the step": "Si73 -0.87 4.61 15.05; Si82 -3.56 3.06 15.05; Si83 -3.56 6.16 15.05; C85 -2.66 4.61 15.49"}, "notes_on_the_results": {"doubts": ["It ends on a hexagonally stacked bilayer, which is one of this polytype's two sorts of terrace.", "In the path's start the gas has no covalent bond to the surface, but has taken 0.5 of an electron from it by Bader's charges, and the gap is only 0.01 eV. Semilocal DFT favours such a transfer, so that state is probably too low."]}, "run_times": ["search for the step's paths with the learned potential PET-MAD and D3(BJ) (121 atoms): 698 s on 16 vCPUs (AMD EPYC).", "starts for a second search with the learned potential PET-MAD and D3(BJ) (121 atoms): 118 s on 8 vCPUs (Intel Xeon).", "searches for saddles and their ends with a learned potential, and not DFT (121 atoms): 12 s on one shared H100.", "single points on a second search's paths with the learned potential PET-MAD and D3(BJ) (121 atoms): 43 s on 4 vCPUs (Intel Xeon).", "r²SCAN+rVV10 relaxation, with the learned potential PET-MAD choosing the steps, 7 runs (119 to 121 atoms): 36 to 1,173 s each on 16 vCPUs (AMD EPYC, Intel Xeon).", "r²SCAN+rVV10 single point, with a search for lower electronic states, 9 runs (119 to 121 atoms): 48 to 299 s each on 16 vCPUs (AMD EPYC, Intel Xeon).", "r²SCAN+rVV10 relaxation of a molecule in the DFT code, with the learned potential PET-MAD choosing the steps, 2 runs (1 to 2 atoms): 48 to 67 s each on 8 vCPUs (AMD EPYC, Intel Xeon).", "r²SCAN+rVV10 single point of a molecule in the DFT code, with a search for lower electronic states, 2 runs (1 to 2 atoms): 17 to 63 s each on 8 vCPUs (AMD EPYC, AMD EPYC 9755).", "r²SCAN+rVV10 search for saddles and their ends in the DFT code, with the learned potential PET-MAD choosing the steps (121 atoms): 2,278 s on 16 vCPUs (AMD EPYC).", "search for the lowest product with the learned potential PET-MAD and D3(BJ) (121 atoms): 69 s on 16 vCPUs (Intel Xeon).", "first guesses at the step's saddles with the learned potential PET-MAD and D3(BJ) (121 atoms): 144 s on 16 vCPUs (AMD EPYC).", "relaxations with a learned potential, and not DFT (119 atoms): 7 s on one shared H100.", "checks of the proposed structures with the learned potential PET-MAD and D3(BJ) (121 atoms): 20 s on 8 vCPUs (AMD EPYC).", "rev-vdW-DF2 single point of a molecule in the DFT code, with a search for lower electronic states, 2 runs (1 to 2 atoms): 15 to 55 s each on 8 vCPUs (AMD EPYC).", "RPBE single point of a molecule in the DFT code, with a search for lower electronic states, 2 runs (1 to 2 atoms): 6 to 26 s each on 8 vCPUs (AMD EPYC, AMD EPYC 9755).", "HSE06-D3(BJ) single point of a molecule in the DFT code, with a search for lower electronic states, 2 runs (1 to 2 atoms): 16 to 24 s each on 8 vCPUs (AMD EPYC).", "rev-vdW-DF2 single point, with a search for lower electronic states (120 atoms): 45 s on 16 vCPUs (Intel Xeon).", "RPBE single point, with a search for lower electronic states (120 atoms): 19 s on 16 vCPUs (AMD EPYC).", "HSE06-D3(BJ) single point, with a search for lower electronic states (120 atoms): 12 s on one H100.", "rev-vdW-DF2 single points on 2 structures in the DFT code, with a search for lower electronic states (121 atoms): 151 s on 16 vCPUs (AMD EPYC 9755).", "RPBE single points on 2 structures in the DFT code, with a search for lower electronic states (121 atoms): 69 s on 16 vCPUs (Intel Xeon 6975P-C).", "HSE06-D3(BJ) single points on 2 structures in the DFT code, with a search for lower electronic states (121 atoms): 27 s on one H100.", "r²SCAN+rVV10 force constants by finite differences in the DFT code, 3 runs (119 to 121 atoms): 125 to 466 s each on 16 vCPUs (AMD EPYC, AMD EPYC 9755).", "r²SCAN+rVV10 force constants by finite differences in the DFT code, 2 runs (1 to 2 atoms): 67 to 77 s each on 8 vCPUs (AMD EPYC, Intel Xeon).", "single points of a molecule or a capped cluster in HSE06-D3(BJ), ωB97M-V, r²SCAN+rVV10, in a triple-zeta basis, in the DFT code, 4 runs (1 to 14 atoms): 3 to 15 s each on 8 vCPUs (AMD EPYC, AMD EPYC 9755, Intel Xeon).", "CCSD(T) of a molecule or a capped cluster in a triple-zeta basis, with MP2 in a quadruple-zeta one, in the DFT code, 4 runs (1 to 14 atoms): 4 to 498 s each on 8 vCPUs (AMD EPYC, Intel Xeon)."]}